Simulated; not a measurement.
{"formula": "Nb5Si3", "space_group": "I4/mcm", "property": "surface energy and work function", "of": {"face": "(1 0 1)", "terminations": ["half a plane of Nb, with Si at 0.38 Å beneath it as cut", "half a plane of Nb, with Si at 0.32 Å beneath it as cut"]}, "method": {"name": "r²SCAN on a slab", "program": "dft", "known_error": "In our r²SCAN tests, work functions were 0.2 eV too low on average and up to 0.7 (37 faces of 16 crystals), and five elements' mean surface energies within 21% of measurement; compounds' are untested."}, "notes": ["The surface stress is rough: in our test on one face of a metal, it went from 0.8 to 1.9 N/m with the mesh and the thickness.", "The cut leaves half of one plane on each side, and a face that ends in a whole plane can have very different values.", "The cut breaks 29.1 Nb–Nb (2.87 to 3.47 Å) and 27.9 Nb–Si (2.59 to 2.97 Å) bonds per nm², for the two new faces together.", "The slab's two sides differ, so its energy and stress are their means, and any pair of numbers is in the order of the terminations.", "The slab is bare and stoichiometric. A learned potential (PET-OMat) chose its cut and starting positions, from which r²SCAN relaxed it, with its middle held. A reconstruction may have been missed, and no other thickness was tried."], "caution": "The crystal's structure or ground state is in some doubt; see the notes after the results.", "values": {"mean_surface_energy_J_per_m2": 2.67, "work_function_eV": [3.97, 4.15], "mean_tensile_surface_stress_averaged_over_directions_N_per_m": 2.2, "outer_atoms_move_out_from_slab_middle_A": [{"Nb": -0.26}, {"Nb": -0.29}]}, "structure": {"cell": {"a": 6.586, "c": 11.882}, "sites": [["Nb", "4c", 0, 0, 0], ["Nb", "16l", 0.1664, 0.6664, 0.1487], ["Si", "4a", 0, 0, 0.25], ["Si", "8h", 0.3713, 0.8713, 0]], "relaxed_in": "r²SCAN", "starting_structure": "a measured one from the Crystallography Open Database", "slab": {"atoms": 64, "thickness_A": 11.5, "surface_cell": {"a": 7.55, "b": 11.99, "gamma": 98.6}}}, "ground_state": {"method": "r²SCAN", "program": "dft", "energy_above_hull_meV_per_atom": 0, "magnetic_order": "none"}, "notes_on_the_results": {"notes": ["Another cut of this face gives 2.67 J/m², as the mean of its two sides.", "Another cut of this face gives 2.66 J/m².", "The remaining notes are on the crystal's structure and ground state.", "Learned potentials relaxed some other structures of this formula and put them higher, and DFT didn't calculate them, so one may still be lower."]}, "run_times": {"this_property": ["The learned potential PET-OMat, first guess at the structure, which DFT may not use (16 atoms): 7 s on 4 vCPUs (Intel Xeon).", "The learned potential PET-OMat, screening and relaxations of candidate slabs, 4 runs (at most 112 atoms): from 42 s (1 face) to 2.9 min (13 faces) on 16 vCPUs (AMD EPYC), summing to 5.6 min.", "r²SCAN relaxation in a fixed cell, 8 runs (cell with vacuum): from 83 s (32 atoms, 36 k-points, 4 steps) to 30 min (96 atoms, 12 k-points, 7 steps) on 16 vCPUs, summing to 78 min.", "r²SCAN single point, 15 runs: from 18 s (16 atoms, 864 k-points) to 6.2 min (96 atoms, 24 k-points, cell with vacuum) on 16 vCPUs, summing to 30 min.", "Together these used 30 vCPU-hours.", "These runs were for 8 cuts of its faces together."]}}